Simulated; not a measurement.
{"formula": "In4Te3", "space_group": "Pnnm", "property": "the band gap as a Kohn–Sham gap plus an explicit derivative discontinuity", "method": {"name": "the GLLB-SC potential, starting from the crystal as relaxed in r²SCAN+rVV10", "program": "GPAW 26.7.0", "run_in": "GLLB-SC", "in_general": "Kuisma and colleagues' potential (2010) models exact exchange, and jumps when an electron is added. It runs self-consistently on the ground state's structure, in any antiferromagnetic order, without spin–orbit coupling. Against measured gaps (Tran and Blaha's list, 2017), at measured cells, ours err by 0.35 eV without bias for 29 common s–p semiconductors. They average 0.8 eV too high for 19 wide-gap insulators, and 0.9 too low for four copper(I) compounds. GPAW gives the levels and the discontinuity, and our own scripts find the band edges. Any check in JDFTx uses pseudopotentials from an atomic solver of our own, since it can't read GPAW's files."}, "values": {"band_gap_in_GLLB-SC_in_eV": 0.36, "excess_of_the_least_direct_gap_over_the_band_gap_in_GLLB-SC_in_eV": 0.01}, "structure": {"cell": {"a": 12.838, "b": 15.713, "c": 4.454}, "sites": [["In", "4g", 0.0257, 0.1852, 0], ["In", "4g", 0.1063, 0.4292, 0], ["In", "4g", 0.1456, 0.0375, 0], ["In", "4g", 0.1554, 0.7145, 0], ["Te", "4g", 0.3525, 0.4241, 0], ["Te", "4g", 0.3598, 0.0961, 0], ["Te", "4g", 0.3628, 0.7758, 0]], "relaxed_in": "r²SCAN+rVV10", "starting_structure": "a measured one from the Crystallography Open Database"}, "notes_on_the_results": {"notes": ["Band gap in GLLB-SC, by GPAW, on the structure that r²SCAN+rVV10 gave: 0.36 eV, indirect, from Γ to a point near k = (0, 0.07, 0). At their nearest, the two edges' k-points lie 0.03 Å⁻¹ apart. The least direct gap is 0.38 eV, at a point near k = (0, 0.05, 0). Here k is in the reciprocal axes of the conventional cell.", "The Kohn–Sham levels lie 0.25 eV apart, and the derivative discontinuity raises the empty ones by 0.11 eV.", "Band gap in r²SCAN+rVV10 itself, by our DFT code in the ground state: 0.33 eV, direct, at Γ."]}, "run_times": {"this_calculation": ["GPAW, GLLB-SC ground state and band-edge search (28 atoms, 24 k-points): 39 min on 16 vCPUs (AMD EPYC)."]}}